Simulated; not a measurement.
{"formula": "HfCoSb", "space_group": "F-43m", "property": "spin–orbit splittings at the band edges", "method": {"name": "r²SCAN with spin–orbit coupling", "program": "dft", "known_error": "In our tests on 11 semiconductors with no atom heavier than tellurium, r²SCAN's split-off energies were typically 5% under the measured ones (in Carrier and Wei, arXiv:cond-mat/0403409), while its gaps are usually too narrow, and its spin splittings have had only one test against measurement (Sakano et al., arXiv:1205.3005)."}, "notes": ["The bands, and so the gap, were made self-consistent with spin–orbit coupling, with no atom moved.", "The remaining notes are on the crystal's structure and ground state.", "The gap in r²SCAN is typically 20 to 30% too narrow, by our tests."], "values": {"r²SCAN_gap_without_the_coupling_eV": 1.3, "r²SCAN_gap_with_the_coupling_eV": 1.27, "valence_top_at": "Γ", "conduction_bottom_at": "X", "valence_spin_splitting_meV": 0, "valence_spin_splitting_coefficient_α_eV_Å": "under 0.05", "conduction_spin_splitting_meV": 0, "conduction_spin_splitting_coefficient_α_eV_Å": 0.07}, "structure": {"cell": {"a": 6.028}, "sites": [["Hf", "4a", 0, 0, 0], ["Co", "4c", 0.25, 0.25, 0.25], ["Sb", "4b", 0.5, 0.5, 0.5]], "relaxed_in": "r²SCAN", "starting_structure": "a calculated one from the Open Quantum Materials Database"}, "ground_state": {"method": "r²SCAN", "program": "dft", "energy_above_hull_meV_per_atom": 0, "magnetic_order": "none"}, "notes_on_the_results": {"notes": ["Without the coupling, neither edge is a threefold level that lies clear of the other bands, so no split-off energy is given.", "Spins at the valence edge: the band's two branches lie within 1 meV of each other. Near Γ they have no splitting that is linear in k, or one with a coefficient under 0.05 eV Å.", "Spins at the conduction edge: the band's two branches lie within 1 meV of each other. Near X they part by 2αk, with a linear coefficient α of 0.07 eV Å across [1 0 0] and next to nothing along it. The spins turn the opposite way to k as k goes round the point, in Dresselhaus's pattern. Their component along any one axis makes up at most 50% of their squared length, with each direction of k weighted by its splitting squared. By the same measure, Rashba's pattern makes up 0%. The points that are equivalent to it, or nearly, have other axes, and over them all the share is 33%."]}, "run_times": {"this_property": ["r²SCAN+SOC single point with band energies (3 atoms, 6×6×6 k-mesh, with a search for the band edges over many further k-points): 11 s on 4 vCPUs (AMD EPYC)."]}}